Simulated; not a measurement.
{"formula": "CeFeSiN", "space_group": "P4/nmm", "property": "Mössbauer parameters", "of": {"nucleus": "57Fe"}, "method": {"name": "r²SCAN", "program": "dft", "known_error": ""}, "notes": ["The parameters are for atoms at rest. Velocities are for the γ ray of 14.41 keV. The splitting has the sign of eQVzz, for the excited level's tabulated quadrupole moment Q of +160 mb (Stone, IAEA, INDC(NDS)-0833, 2021).", "The isomer shift is against α-iron, at room temperature, from the density at the nucleus by a straight line that is fitted to the measured shifts of 37 sites. A negative field opposes the moment. The field's orbital and dipolar parts are left out. It isn't given as a value for a metal that is under two thirds Fe or has a platinum metal, since in our tests it was 8 to 20 T too small in FeNi, FePt and FeRh, so a small one can even have the wrong sign.", "Spin–orbit coupling is left out, which can move the gradients at and beside Ce. In our tests it moved some heavy elements' by next to nothing, and Bi's in Bi₂Se₃ by over half.", "The gradients are those of the magnetic state, whose order, uneven filling of the orbitals or slight distortion can give a site a gradient or an asymmetry that the structure's symmetry forbids.", "The remaining notes are on the crystal's structure and ground state.", "r²SCAN leaves the 4f electron of trivalent Ce at the Fermi level, which can make an insulator a metal. A partly filled 4f shell has several states in r²SCAN, and a calculation can end in one that is up to 0.1 eV per atom above the lowest.", "r²SCAN can give a metal moments that are too large, or that the real one lacks, and can choose the wrong order."], "structure": {"origin_choice": 2, "cell": {"a": 3.734, "c": 8.538}, "sites": [["Ce", "2c", 0.25, 0.25, 0.3461], ["Fe", "2a", 0.75, 0.25, 0], ["Si", "2c", 0.25, 0.25, 0.8362], ["N", "2c", 0.25, 0.25, 0.6281]], "relaxed_in": "r²SCAN", "starting_structure": "a calculated one from the Alexandria database"}, "values": {"sites": {"Fe": {"isomer_shift_mm_per_s": 0.12, "quadrupole_splitting_mm_per_s": -0.42, "Vzz_1e21_V_per_m2": -2.49, "asymmetry": 0, "Vzz_axis": "along c", "contact_hyperfine_field_T": null, "spin_moment_in_atomic_sphere_μB": 2.26}}}, "ground_state": {"method": "r²SCAN", "program": "dft", "energy_above_hull_meV_per_atom": 0, "magnetic_order": "ferromagnetic"}, "notes_on_the_results": {"notes": ["At Fe the calculation gives a contact hyperfine field of −12.8 T.", "By Löwdin's projections, Fe's d orbitals hold 6.83 electrons, and dxy + dx²−y² − (dxz + dyz)/2 − dz² is −0.13, with z along the axis of Vzz. These counts move charge from anions to cations, so they compare only between sites with like neighbours, and to about 0.03 electron. A positive imbalance makes Vzz more positive, but uneven p orbitals, which aren't counted, often outweigh it."]}, "run_times": {"this_property": ["r²SCAN single point with electric field gradients, 2 runs (8 atoms, spin-polarised): 36 s (3,388 k-points) and 46 s (1,568 k-points) on 16 vCPUs.", "r²SCAN single point (8 atoms, 784 k-points, spin-polarised): 51 s on 4 vCPUs (AMD EPYC).", "Together these used 25 vCPU-minutes."]}}